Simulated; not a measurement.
{"formula": "Ba2CeNiO5", "space_group": "Cmc2_1", "property": "orbital make-up of the electronic states", "method": {"name": "r²SCAN+U (U = 1 eV on Ce and 2.4 eV on Ni), with Löwdin's projections of the states", "program": "dft", "known_error": "We haven't tested it with a U on an f shell, and without a U another choice of orbitals often changes a share by 10 to 60% of itself, and typically moves a centre by 0.1 eV, or by 0.3 for an early metal's d and 0.7 for a metal's p."}, "notes": ["The DFT code projects the states on free atoms' orbitals, made orthogonal by Löwdin's method, and our own script averages over energy, so counts and shares are approximate.", "A shell's centre is the mean energy of the middle 80% of its filled states, over all its element's atoms, and its marks are the means around their 10% and 90% points. Its count includes its share of the bonds, so a formally empty shell has one too.", "What a shell has below the lowest energy that is counted, as in the 2s bands of N, O and F, is left out, so its count can be short.", "Energies are from the valence-band top, and states are counted down to −12 eV, or −17 for Ba 5p. A shell may have gaps between its marks, so its centre is a mean and needn't be a level. Weight in a distant band can pull a mark far out, and the centre too.", "The U lowers the filled states of the shell that it acts on and raises the empty ones, so these figures depend on its size.", "The shares of the highest filled and the lowest empty state are means over any states that are degenerate with them. Those within 0.3 eV can differ, since a flatter band nearby can outweigh that state.", "The rest of the states lies in shells that aren't named, such as most elements' outer s, or in no orbital, as between the atoms. Most metals' empty p shells aren't projected on, so their neighbours' counts and shares take in part of that weight.", "The empty d shell of Ba is projected on for the shares, and not for the counts.", "The d shells of Ba and Ce are wide enough to take in part of the neighbours' states, so their weight in the filled states can be too high.", "These states are calculated without spin–orbit coupling, which would split Ba 5p and Ce 4f.", "The remaining notes are on the crystal's structure and ground state.", "In our tests on oxides of divalent Mn or Ni, the gap in r²SCAN with a U was mostly too narrow, by up to 1.8 eV.", "r²SCAN+U can choose the wrong magnetic order, or give one to a crystal that really has none."], "caution": "The crystal's structure or ground state is in some doubt; see the notes after the results.", "structure": {"cell": {"a": 3.648, "b": 14.733, "c": 11.193}, "sites": [["Ba", "4a", 0, 0.1016, 0], ["Ba", "4a", 0, 0.1281, 0.3587], ["Ce", "4a", 0, 0.1997, 0.6602], ["Ni", "4a", 0, 0.4549, 0.2428], ["O", "4a", 0, 0.0422, 0.6773], ["O", "4a", 0, 0.2913, 0.0352], ["O", "4a", 0, 0.3185, 0.2884], ["O", "4a", 0, 0.3428, 0.6783], ["O", "4a", 0, 0.5048, 0.4016]], "relaxed_in": "r²SCAN+U (U = 1 eV on Ce and 2.4 eV on Ni)", "starting_structure": "a calculated one from the Alexandria database"}, "values": {"filled_shells": {"Ba 5p": {"electrons_per_atom": 5.9, "centre_eV": -11.16, "lower_mark_eV": -11.6, "upper_mark_eV": -10.2}, "Ce 5d": {"electrons_per_atom": 1.6, "centre_eV": -3.01, "lower_mark_eV": -5.1, "upper_mark_eV": -1.8}, "Ce 4f": {"electrons_per_atom": 0.9, "centre_eV": -1.62, "lower_mark_eV": -2.7, "upper_mark_eV": -0.8}, "Ni 3d": {"electrons_per_atom": 8.2, "centre_eV": -3.29, "lower_mark_eV": -5.2, "upper_mark_eV": -0.8}, "O 2p": {"electrons_per_atom": 5.1, "centre_eV": -2.09, "lower_mark_eV": -4.0, "upper_mark_eV": -0.7}}, "shares_within_0.3_eV_of_the_valence_band_top_percent": {"O 2p": 58, "Ni 3d": 34, "Ba 5d": 3, "Ce 4f": 1, "Ce 5d": 1, "the rest": 4}, "shares_within_0.3_eV_of_the_conduction_band_bottom_percent": {"Ce 4f": 97, "O 2p": 1, "Ba 5d": 1}, "shares_of_the_highest_filled_state_percent": {"O 2p": 58, "Ni 3d": 35, "Ba 5d": 2, "Ce 5d": 1, "Ce 4f": 1, "the rest": 2}, "shares_of_the_lowest_empty_state_percent": {"Ce 4f": 97, "Ba 5d": 2, "Ni 3d": 1, "the rest": 1}}, "ground_state": {"method": "r²SCAN+U", "program": "dft", "energy_above_hull_meV_per_atom": 99, "magnetic_order": "antiferromagnetic"}, "notes_on_the_results": {"notes": ["The highest energy at which Ba 5p holds most of the states is −10.56 eV, and the next band begins 5.00 eV above that.", "The remaining notes are on the crystal's structure and ground state.", "The electrons with a U may settle in several states, and this is the lowest that a search found in this cell."]}, "run_times": {"this_property": ["r²SCAN+U single point with density of states, 2 runs (36 atoms, 48 k-points, 320-point k-mesh for the density of states, spin-polarised): 9.7 to 10 min each on 16 vCPUs (Intel Xeon).", "Of these, the runs added for the analysis of the shells (methods run: r²SCAN+U) used 2.6 vCPU-hours.", "Of these, the runs added for the analysis of the band edges (methods run: r²SCAN+U) used 2.7 vCPU-hours.", "A calculation may also rest on runs that weren't added for it."]}}